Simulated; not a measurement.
{"formula": "ZnB12O14(OH)10", "space_group": "P2_1/c", "property": "an insulator's quasiparticle gap, as photoemission measures it", "method": {"name": "G₀W₀, starting from the crystal as relaxed in r²SCAN+rVV10", "program": "dft", "settings": {"start": "r²SCAN"}, "as_run": ["G₀W₀ from r²SCAN, by the DFT code, on the structure that r²SCAN+rVV10 relaxed in the DFT code, with the screening's full dependence on frequency and without spin–orbit coupling or phonons. G₀W₀'s gap includes the effect of the self-energy's off-diagonal terms."], "by_quantity": ["band gap, least direct gap: G₀W₀ from r²SCAN"], "in_general": "One step of many-body perturbation theory corrects a starting functional's band edges for screened exchange and correlation. Excitons, phonons and spin–orbit coupling, which usually lower absorption edges, are left out. Started from r²SCAN it averaged 0.1 eV above 24 simple solids' measured gaps, and started from HSE06 0.3, scattering by 0.2. Those tests extrapolated the basis, where this calculation takes the DFT code's correction for it, and their errors needn't hold where compact d or f levels form a band edge. None of these tests had the self-energy's off-diagonal terms. The DFT code calculates the quasiparticle levels. Our own scripts extrapolate them in k-points, apply the DFT code's correction for the incomplete basis and the effect of its off-diagonal terms, interpolate the corrections onto the crystal's denser bands, and for heavy atoms may estimate spin–orbit coupling from its effect in r²SCAN."}, "caution": "Some of these results are doubtful; see the notes after them.", "structure": {"cell": {"a": 11.416, "b": 8.519, "c": 8.615, "beta": 102.65}, "sites": [["Zn", "2a", 0, 0, 0], ["H", "4e", 0.1827, 0.117, 0.3492], ["H", "4e", 0.2093, 0.6421, 0.5066], ["H", "4e", 0.2659, 0.5925, 0.0693], ["H", "4e", 0.3235, 0.2252, 0.7043], ["H", "4e", 0.41, 0.0988, 0.9317], ["B", "4e", 0.0201, 0.247, 0.7511], ["B", "4e", 0.0861, 0.5184, 0.2037], ["B", "4e", 0.1471, 0.2039, 0.557], ["B", "4e", 0.2825, 0.0396, 0.14], ["B", "4e", 0.3512, 0.6011, 0.897], ["B", "4e", 0.4745, 0.5987, 0.7077], ["O", "4e", 0.0106, 0.0775, 0.7678], ["O", "4e", 0.0495, 0.2133, 0.1], ["O", "4e", 0.0842, 0.6762, 0.222], ["O", "4e", 0.1309, 0.202, 0.3812], ["O", "4e", 0.1606, 0.455, 0.116], ["O", "4e", 0.1864, 0.5353, 0.5252], ["O", "4e", 0.2653, 0.2142, 0.1194], ["O", "4e", 0.2751, 0.0033, 0.3042], ["O", "4e", 0.3293, 0.6539, 0.0373], ["O", "4e", 0.3985, 0.0006, 0.1103], ["O", "4e", 0.4196, 0.1422, 0.8295], ["O", "4e", 0.4514, 0.8464, 0.3483]], "relaxed_in": "r²SCAN+rVV10", "starting_structure": "a measured one from the Crystallography Open Database"}, "values": {"band_gap_by_G₀W₀_from_r²SCAN_in_eV": 9.68, "least_direct_gap_by_G₀W₀_from_r²SCAN_in_eV": 9.69, "excess_of_the_least_direct_gap_over_the_band_gap_by_G₀W₀_from_r²SCAN_in_eV": 0}, "notes_on_the_results": {"notes": ["G₀W₀ from r²SCAN, by the DFT code, on the structure that r²SCAN+rVV10 relaxed in the DFT code, with the screening's full dependence on frequency and without spin–orbit coupling or phonons. G₀W₀'s gap includes the effect of the self-energy's off-diagonal terms.", "Band gap by G₀W₀: 9.68 eV, direct, at Γ. Other k-points, in another valley or along a flat band, lie so near an edge in energy that whether the gap is direct is too close to tell. Taken at face value, the valence band is about as high at the zone-boundary point k = (0.5, 0, 0) as at Γ. Here k is in the reciprocal axes of the conventional cell.", "In r²SCAN without rVV10, G₀W₀'s two edge states lie 6.51 eV apart. With bare exact exchange in place of r²SCAN's exchange and correlation they would lie 17.3 eV apart, so screening and the bands' mixing together take back 7.7 eV. The quasiparticles' weights Z are 0.82 at the top and 0.88 at the bottom.", "Convergence: 8 k-points, with the screening and the empty bands cut off at 100 eV, give an unconverged 9.09 eV between the two states that form the edges once the basis is corrected, but before the bands mix. Extrapolating the mesh, from 4 and 8 points, changes that by −0.01 eV. The DFT code's own correction for the incomplete basis, taken from two further runs on that finer mesh, one without it and one with it and with the program's own choice of bands and screening cutoff, changes it by +0.78 eV. The self-energy's off-diagonal terms, which let the bands mix, are from one more run on that mesh, and change the gap by −0.18 eV. An edge lies between the mesh's points, where the correction is interpolated. The numerical error is about ±0.32 eV, mostly from the basis. That error's share from the basis isn't measured for this crystal, but is taken as 40% of the correction, and at least 0.25 eV. That of the mixing isn't estimated, and is left out.", "Leaving out phonons usually makes such a gap too wide, but G₀W₀ itself can fall short here, and the two errors then partly cancel: against measured gaps with the phonons' narrowing removed, G₀W₀ from r²SCAN (with an extrapolated basis) was 0.3 eV too narrow in MgO and 0.9 in LiF. Where r²SCAN mixes Zn's filled 3d levels into the valence top, the off-diagonal terms can undo part of that and raise the top, though no second code has checked by how much. The weights Z, the gaps between the same states and any remark on the bands' order are for the states before they mix. The compact d levels of Zn converge very slowly with the basis in GW, so where they form a band edge, the gap rests on the DFT code's correction for that basis, and may be off by a few tenths of an eV. But its accuracy isn't established for Zn, where the error may be larger. Spin–orbit coupling changes r²SCAN's gap by under 0.02 eV.", "The self-energy's off-diagonal terms, which G₀W₀ usually leaves out, are included here. They change its band gap by −0.18 eV, and that figure may be off by an amount that isn't measured for this crystal."], "on_the_method": {"caveats": ["Leaving out phonons usually makes such a gap too wide, but G₀W₀ itself can fall short here, and the two errors then partly cancel: against measured gaps with the phonons' narrowing removed, G₀W₀ from r²SCAN (with an extrapolated basis) was 0.3 eV too narrow in MgO and 0.9 in LiF.", "Where r²SCAN mixes Zn's filled 3d levels into the valence top, the off-diagonal terms can undo part of that and raise the top, though no second code has checked by how much. The weights Z, the gaps between the same states and any remark on the bands' order are for the states before they mix. The compact d levels of Zn converge very slowly with the basis in GW, so where they form a band edge, the gap rests on the DFT code's correction for that basis, and may be off by a few tenths of an eV. But its accuracy isn't established for Zn, where the error may be larger.", "The self-energy's off-diagonal terms, which G₀W₀ usually leaves out, are included here. They change its band gap by −0.18 eV, and that figure may be off by an amount that isn't measured for this crystal.", "An edge lies between the mesh's points, where the correction is interpolated. The numerical error is about ±0.32 eV, mostly from the basis. That error's share from the basis isn't measured for this crystal, but is taken as 40% of the correction, and at least 0.25 eV. That of the mixing isn't estimated, and is left out."], "uncertainty_of_the_calculation": {"band gap": "0.32 eV"}}}, "run_times": {"this_calculation": ["G₀W₀@r²SCAN quasiparticle energies with their ground state (94 atoms, 4 k-points, 2,058 bands, 100 eV screening cutoff): 2.1 min on 16 vCPUs (Intel Xeon).", "G₀W₀@r²SCAN quasiparticle energies with their ground state (94 atoms, 8 k-points, 2,058 bands, 100 eV screening cutoff): 1.8 min on 60 vCPUs (AMD EPYC).", "G₀W₀@r²SCAN quasiparticle energies without the basis correction, with their ground state (94 atoms, 8 k-points, 2,058 bands, 100 eV screening cutoff): 1.9 min on 16 vCPUs (Intel Xeon).", "G₀W₀@r²SCAN quasiparticle energies with the basis correction, with their ground state (94 atoms, 8 k-points, 1,209 bands, 100 eV screening cutoff): 1.9 min on 16 vCPUs (Intel Xeon).", "G₀W₀@r²SCAN quasiparticle energies with the basis correction and off-diagonal terms, with their ground state (94 atoms, 8 k-points, 1,209 bands, 100 eV screening cutoff): 2.5 min on 16 vCPUs (Intel Xeon).", "r²SCAN+rVV10 single point with band energies (94 atoms, 12 k-points, bands at 1 k-point): 26 s on 16 vCPUs (Intel Xeon).", "r²SCAN single point, 2 runs (94 atoms): 16 s (12 k-points) and 46 s (54 k-points) on 16 vCPUs.", "r²SCAN single point with band energies, 2 runs (94 atoms, 12 k-points): 33 s (bands at 21 k-points) and 1.7 min (bands at 60 k-points) on 16 vCPUs.", "r²SCAN+SOC single point with band energies (94 atoms, 12 k-points, with a search for the band edges over many further k-points): 1.7 min on 16 vCPUs (Intel Xeon).", "Together these used 5.5 vCPU-hours."]}}